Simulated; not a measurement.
{"formula": "MnRhGe", "space_group": "Ima2", "property": "Bader charges", "method": {"name": "r²SCAN, with Bader's analysis of the density", "program": "our DFT code", "known_error": "In our tests on over 100 crystals, our DFT code's and VASP's mean charges of an element differed by 0.01 e in the median, and by about 0.3 e at most, in perchlorates, where our DFT code's match a calculation with all the electrons."}, "notes": ["Sites are numbered by element in the order of the structure's list, and are given only where an element's atoms differ by 0.05 e or more.", "A Bader charge is not an oxidation state: in a salt it's usually smaller, and in an alloy it also counts how the atoms share the space.", "Our own script averages the atoms' charges, and gives any maximum of the density on a bond between two like atoms of a non-metal or metalloid to those atoms.", "Electrons between the atoms, as in an electride, count as an atom's unless the density has a maximum there.", "The remaining notes are on the crystal's structure and ground state.", "r²SCAN can give a metal moments that are too large, or that the real one lacks, and can choose the wrong order.", "r²SCAN's large moments on Mn made several metals' volumes over 5% too large in our tests."], "structure": {"cell": {"a": 7.172, "b": 11.254, "c": 6.553}, "sites": [["Mn", "4b", 0.25, 0.0072, 0], ["Mn", "4b", 0.25, 0.2163, 0.3717], ["Mn", "4b", 0.25, 0.6935, 0.8926], ["Rh", "4a", 0, 0, 0.3358], ["Rh", "8c", 0.0301, 0.6281, 0.223], ["Ge", "4b", 0.25, 0.0245, 0.5943], ["Ge", "8c", 0.0043, 0.6672, 0.5917]], "relaxed_in": "r²SCAN", "starting_structure": "a measured one from the Crystallography Open Database"}, "values": {"mean_charges_e": {"Mn": 0.87, "Rh": -0.69, "Ge": -0.18}, "charges_of_unlike_sites_e": {"Ge1": 0.09, "Ge2": -0.32}, "mean_basin_volumes_Å3": {"Mn": 11.4, "Rh": 17.4, "Ge": 15.2}}, "ground_state": {"method": "r²SCAN", "program": "our DFT code", "energy_above_hull_meV_per_atom": 0, "magnetic_order": "ferromagnetic"}, "run_times": {"this_property": ["Our DFT code, r²SCAN single point with Bader charges (18 atoms, 384 k-points, spin-polarised): 76 s on 16 vCPUs (AMD EPYC)."]}}